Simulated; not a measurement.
{"formula": "YAuSi2", "space_group": "Cmcm", "property": "orbital make-up of the electronic states", "method": {"name": "r²SCAN, with Löwdin's projections of the states", "program": "our DFT code", "known_error": "In our tests on 61 crystals, our DFT code and VASP agreed within 0.05 eV on a centre and 1 point on a share nine times in ten, but another choice of orbitals often changes a share by 10 to 60% of itself, and typically moves a centre by 0.1 eV, or by 0.3 for an early metal's d and 0.7 for a metal's p."}, "notes": ["Our DFT code projects the states on free atoms' orbitals, made orthogonal by Löwdin's method, and our own script averages over energy, so counts and shares are approximate.", "A shell's centre is the mean energy of the middle 80% of its filled states, over all its element's atoms, and its marks are the means around their 10% and 90% points. Its count includes its share of the bonds, so a formally empty shell has one too.", "Energies are from the Fermi level, and states are counted down to −12 eV, or −17 for Y 4d and Si 3p. A shell may have gaps between its marks, so its centre is a mean and needn't be a level. Weight in a distant band can pull a mark far out, and the centre too.", "Densities of states are of both spins, and are converged to about 5%, except beside narrow peaks and in dips. Those at the Fermi level are averaged over about 0.1 eV, so beside a steep edge they take in its tail.", "The rest of the states lies in shells that aren't named, such as most elements' outer s, or in no orbital, as between the atoms. Most metals' empty p shells aren't projected on, so their neighbours' counts and shares take in part of that weight.", "The d shell of Y is wide enough to take in part of the neighbours' states, so its weight in the filled states and at the Fermi level can be too high.", "These states are calculated without spin–orbit coupling, which would split Au 5d."], "structure": {"cell": {"a": 4.19, "b": 16.952, "c": 4.227}, "sites": [["Y", "4c", 0, 0.0969, 0.25], ["Au", "4c", 0, 0.7548, 0.25], ["Si", "4c", 0, 0.3337, 0.25], ["Si", "4c", 0, 0.4688, 0.25]], "relaxed_in": "r²SCAN", "starting_structure": "a calculated one from the Alexandria database"}, "values": {"filled_shells": {"Y 4d": {"electrons_per_atom": 2.2, "centre_eV": -2.96, "lower_mark_eV": -8.6, "upper_mark_eV": -0.5}, "Au 5d": {"electrons_per_atom": 9.6, "centre_eV": -6.06, "lower_mark_eV": -7.7, "upper_mark_eV": -3.8}, "Si 3p": {"electrons_per_atom": 3.1, "centre_eV": -4.49, "lower_mark_eV": -8.6, "upper_mark_eV": -1.4}}, "states_at_the_fermi_level_per_eV_per_atom": 0.26, "mean_states_per_eV_per_atom_in_ranges_from_the_fermi_level": {"−1.5 to 0 eV": 0.3, "−0.3 to 0 eV": 0.26, "0 to 0.3 eV": 0.28, "0 to 1.5 eV": 0.39}, "shares_at_the_fermi_level_percent": {"Si 3p": 38, "Y 4d": 36, "Au 5d": 7, "the rest": 20}, "states_at_the_fermi_level_per_eV_per_atom_of_its_element": {"Y 4d": 0.36, "Au 5d": 0.067, "Si 3p": 0.2}}, "ground_state": {"method": "r²SCAN", "program": "our DFT code", "energy_above_hull_meV_per_atom": 107, "magnetic_order": "none"}, "notes_on_the_results": {"notes": ["Within 1.5 eV of the Fermi level the density of states, per eV and atom and averaged over about 0.1 eV, is highest (0.55) at +1.30 eV. Within 1.5 eV of the Fermi level it is lowest (0.25) at −0.60 eV."]}, "run_times": {"this_property": ["Our DFT code, r²SCAN single point with density of states (8 atoms, 9×9×9 k-mesh, 16×16×16 k-mesh for the density of states): 14 s on 16 vCPUs (AMD EPYC)."]}}